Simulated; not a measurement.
{"formula": "C17H15NO4", "space_group": "P1", "property": "relaxed structure and formation energy", "method": {"name": "r²SCAN+rVV10", "program": "dft", "known_error": "On molecular and organic crystals with hydrogen in our tests, none with a Hubbard U, it put 14 formation energies 0.1 eV per atom below their measured enthalpies, and made volumes 5% too small, on average. Its competing phases and elements may have used any of our builds. Put on one zero, their energies agreed within 0.13 meV per atom in nine of ten, but about one magnetic run in fifty ended in another state."}, "notes": ["The hull is built from a list of measured and predicted phases of these elements, in the same method. Most of those were relaxed by a learned potential and then loosely by DFT, which in a few left the potential's cell as it was.", "The formation energy leaves out zero-point energy, which matters with so much hydrogen.", "The cohesive energy is relative to free atoms, and not to free molecules.", "An organic compound can lie far above the hull and still keep, since its bonds change only over high barriers.", "The groups are judged by their atoms' distances, and leave out bonds to metals.", "A label such as C1 counts that element's sites, in the structure's order.", "The formation energy is relative to graphite, H₂ molecules, O₂ molecules and N₂ molecules.", "Our list of phases has no other structure of this formula, so none was compared.", "In a crystal of molecules, the gap in r²SCAN+rVV10 was typically 35 to 45% narrower than by G₀W₀ in our tests."], "values": {"formation_energy_eV_per_atom": -0.116, "energy_above_hull_meV_per_atom": 306, "cohesive_energy_eV_per_atom": 5.04, "band_gap_eV": 2.62, "gap_is_direct": false, "least_direct_gap_eV": 2.66, "density_g_per_cm3": 1.46, "volume_Å3_per_atom": 9.15, "magnetic_order": "none", "covalent_groups_of_non_metals_per_formula_unit": {"C17H15NO4": 1}, "dimensions_of_bonding": 0, "is_polar": true, "nearest_neighbours_Å": {"H–O": 0.98, "C–H": 1.08, "C–O": 1.22, "O–N": 1.23, "C–C": 1.33}, "neighbours": {"C1, C5, C6, C9, C11, C12, C13, C14 and C15": "1 H at 1.08 to 1.09 Å and 2 C at 1.38 to 1.40 Å (C–C–C 118 to 121°)", "C2": "1 O at 1.22 Å and 2 C at 1.47 and 1.53 Å", "C3": "1 H at 1.09 Å and 3 C (1 at 1.50, 1 at 1.51 and 1 at 1.57 Å)", "C4": "1 H at 1.10 Å, 1 O at 1.40 Å and 2 C at 1.53 and 1.57 Å", "C7 and C8": "3 C at 1.40 to 1.51 Å", "C10": "2 C at 1.39 Å and 1 N at 1.45 Å", "C16": "2 H at 1.08 and 1.09 Å (116° apart) and 1 C at 1.33 Å", "C17": "1 H at 1.09 Å and 2 C at 1.33 and 1.50 Å (C–C–C 124°)", "H1, H2, H3, H4, H5, H6, H7, H8, H9, H10, H12, H13, H14 and H15": "1 C at 1.08 to 1.10 Å", "H11": "1 O at 0.98 Å, facing 1 O at 1.97 Å (O–H···O 119°)", "O1 and O2": "1 N at 1.23 Å", "O3": "1 C at 1.22 Å", "O4": "1 H at 0.98 Å and 1 C at 1.40 Å", "N": "2 O at 1.23 Å (123° apart) and 1 C at 1.45 Å"}, "lowest_mixture_of_other_formulas": [{"formula": "C", "share_of_atoms": 0.432}, {"formula": "H2O", "space_group": "R-3", "share_of_atoms": 0.243, "formation_energy_eV_per_atom": -1.067, "structure_is_from": "the Materials Project"}, {"formula": "NH3·H2O", "space_group": "Pbca", "share_of_atoms": 0.189, "formation_energy_eV_per_atom": -0.675}, {"formula": "CH4", "space_group": "I-43m", "share_of_atoms": 0.135, "formation_energy_eV_per_atom": -0.258, "structure_is_from": "the Materials Project"}], "energy_above_that_mixture_meV_per_atom": 306}, "measured": ["Measured at 293 K: a = 6.472 Å, b = 7.728 Å, c = 7.996 Å, α = 68.43°, β = 85.64° and γ = 87.90° (Huo et al., Journal of the American Chemical Society, 2016; COD 4130729). The relaxed volume is 8.8% smaller. In the measured cell, the relaxed fractional coordinates put every atom but H within 0.26 Å of its measured place, and every H within 0.38 Å. A measured place of H is often rough, above all where it was found with X-rays, which hardly see H and put it too near the atom that it is bonded to. One N atom's 2 nearest O in the measured crystal lie at a mean of 1.20 Å, and in the relaxed one the same atoms lie at a mean of 1.23 Å. Either the calculation or the measurement may be at fault, since published coordinates are often much less sure than the cell.", "Measured: volume 10.02 Å³/atom (293 K, diffraction)."], "structure": {"cell": {"a": 6.147, "b": 7.513, "c": 7.818, "alpha": 69.74, "beta": 87.3, "gamma": 88.88}, "sites": [["C", "1a", 0, 0, 0], ["C", "1a", 0.0355, 0.6569, 0.7414], ["C", "1a", 0.0623, 0.3195, 0.7471], ["C", "1a", 0.0933, 0.4539, 0.8592], ["C", "1a", 0.074, 0.8224, 0.1048], ["C", "1a", 0.1145, 0.9515, 0.4826], ["C", "1a", 0.133, 0.1215, 0.8595], ["C", "1a", 0.1858, 0.7726, 0.5946], ["C", "1a", 0.2548, 0.0715, 0.3513], ["C", "1a", 0.2815, 0.766, 0.0657], ["C", "1a", 0.3399, 0.0589, 0.8233], ["C", "1a", 0.4, 0.716, 0.5719], ["C", "1a", 0.4163, 0.8809, 0.9246], ["C", "1a", 0.4693, 0.0155, 0.332], ["C", "1a", 0.5408, 0.8371, 0.4412], ["C", "1a", 0.78, 0.3574, 0.5171], ["C", "1a", 0.8327, 0.3284, 0.6877], ["H", "1a", 0.1713, 0.3692, 0.6259], ["H", "1a", 0.1971, 0.2086, 0.2647], ["H", "1a", 0.2639, 0.4439, 0.8964], ["H", "1a", 0.4407, 0.149, 0.7104], ["H", "1a", 0.4611, 0.58, 0.6582], ["H", "1a", 0.5804, 0.1127, 0.2329], ["H", "1a", 0.5749, 0.831, 0.8947], ["H", "1a", 0.7074, 0.7924, 0.4278], ["H", "1a", 0.612, 0.3629, 0.4788], ["H", "1a", 0.7058, 0.309, 0.7946], ["H", "1a", 0.8399, 0.4899, -0.0038], ["H", "1a", 0.8382, 0.0452, 0.0281], ["H", "1a", 0.9037, 0.3765, 0.4085], ["H", "1a", 0.9492, 0.9953, 0.5031], ["H", "1a", 0.974, 0.7267, 0.2145], ["O", "1a", 0.2654, 0.5, 0.3241], ["O", "1a", 0.5213, 0.5136, 0.1204], ["O", "1a", 0.8585, 0.7177, 0.7748], ["O", "1a", 0.9605, 0.3994, 0.0198], ["N", "1a", 0.361, 0.5813, 0.177]], "relaxed_in": "r²SCAN+rVV10", "before_relaxation": {"source": "a measured one from the Crystallography Open Database", "space_group": "P1", "cell": {"a": 6.472, "b": 7.728, "c": 7.996, "alpha": 68.43, "beta": 85.64, "gamma": 87.9}, "sites": [["C", "1a", 0, 0, 0], ["C", "1a", 0.0076, 0.6493, 0.7491], ["C", "1a", 0.0431, 0.3206, 0.7523], ["C", "1a", 0.0596, 0.4482, 0.8627], ["C", "1a", 0.0768, 0.8273, 0.1007], ["C", "1a", 0.0906, 0.9425, 0.494], ["C", "1a", 0.1204, 0.1267, 0.8599], ["C", "1a", 0.1564, 0.766, 0.6067], ["C", "1a", 0.2273, 0.0597, 0.3653], ["C", "1a", 0.2763, 0.7809, 0.0594], ["C", "1a", 0.3193, 0.072, 0.8209], ["C", "1a", 0.3611, 0.7145, 0.585], ["C", "1a", 0.3988, 0.9001, 0.9191], ["C", "1a", 0.4287, 0.0068, 0.3488], ["C", "1a", 0.497, 0.8338, 0.4574], ["C", "1a", 0.7827, 0.3636, 0.5275], ["C", "1a", 0.8279, 0.3239, 0.6929], ["H", "1a", 0.1362, 0.3706, 0.6434], ["H", "1a", 0.1819, 0.1756, 0.2892], ["H", "1a", 0.2022, 0.4425, 0.8979], ["H", "1a", 0.4008, 0.1538, 0.7259], ["H", "1a", 0.4074, 0.5976, 0.6577], ["H", "1a", 0.5208, 0.0881, 0.2636], ["H", "1a", 0.5322, 0.8653, 0.8913], ["H", "1a", 0.6342, 0.7979, 0.4447], ["H", "1a", 0.6455, 0.3628, 0.5008], ["H", "1a", 0.719, 0.2954, 0.7811], ["H", "1a", 0.8321, 0.4638, 0.0128], ["H", "1a", 0.865, 0.0325, 0.0262], ["H", "1a", 0.8876, 0.3927, 0.4356], ["H", "1a", 0.9542, 0.9806, 0.5061], ["H", "1a", 0.9955, 0.7438, 0.1946], ["O", "1a", 0.264, 0.5036, 0.3068], ["O", "1a", 0.5187, 0.5462, 0.1214], ["O", "1a", 0.8388, 0.7098, 0.7807], ["O", "1a", 0.9249, 0.3866, 0.0205], ["N", "1a", 0.358, 0.598, 0.1694]]}}, "notes_on_the_results": {"notes": ["DFT reaches this structure both by itself and after a learned potential has taken the relaxation's first steps. No distortion of lower symmetry was looked for, except any that an order of spins or orbitals brings, so the crystal may be unstable against one.", "Its volume ends 9% smaller than in the measured structure from which it began. The calculation leaves out thermal and zero-point expansion.", "The strongest bonds, judged by their lengths, form separate C₁₇H₁₅O₄N groups, and the shortest contact between those is H–O at 2.18 Å. Between atoms other than H it is O–O at 2.97 Å.", "No moments survive from a start with parallel spins.", "The band gap is indirect, from a point near k = (−0.47, 0.38, 0.59) to the zone-boundary point k = (0.5, 0.5, 0). The least direct gap lies at a point near k = (0.51, −0.39, 0.25). Here k is in the reciprocal axes of the conventional cell."]}, "run_times": {"relaxation_and_ground_state": ["The learned potential PET-MAD, first guess at the structure, which DFT may not use (37 atoms): 56 s on 4 vCPUs (AMD EPYC).", "r²SCAN+rVV10 single point, 2 runs (37 atoms, 36 k-points, spin-polarised): 13 to 15 s each on 16 vCPUs (AMD EPYC).", "r²SCAN+rVV10 relaxation, 5 runs (37 atoms): from 11 s (36 k-points, 2 steps) to 29 s (36 k-points, 14 steps) on 16 vCPUs (AMD EPYC), summing to 95 s.", "r²SCAN+rVV10 single point with band energies, 3 runs (37 atoms, 36 k-points): from 11 s (bands at 30 k-points) to 18 s (bands at 118 k-points) on 16 vCPUs (AMD EPYC), summing to 42 s.", "Together these used 48 vCPU-minutes."]}}